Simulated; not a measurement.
{"material": "amorphous Al₀.₆Lu₀.₄O₁.₅ on GaSb", "family": "amorphous insulators on silicon, germanium and other cubic channels", "design": {"channel": "GaSb", "host": "Al", "guest": "Lu", "share": 0.4, "nitrogen": 0}, "what": "one periodic stack of amorphous Al₀.₆Lu₀.₄O₁.₅ and GaSb(001), with two interfaces", "formula": "Al41Ga48Lu27O114Sb40", "method": "A stack is periodic, with two abrupt interfaces on GaSb(001), and has no native oxide, interlayer, hydrogen or fixed charge. Both of the channel's faces end in Ga. The insulator has just enough extra anions to take the electrons of the faces' cut bonds. The insulator was melted and quenched between the faces by the learned potential PET-MAD, with every mass set to 25 u, under restraints that keep the channel whole, its back bonds free of anions, the anions apart and the film unpolarised. Then r²SCAN relaxed it for up to about eight steps at one k-point, with the channel's inner planes held, and lined up the two sides by the potentials at their atoms. The insulator's edges are medians over 6 cells of the glass alone, which PET-MAD quenched and r²SCAN relaxed. They are from PBE0 with 1/ε∞ of exact exchange, in one snapshot of PET-MAD's zero-point and 300 K vibrations. The channel's edges are HSE06's at r²SCAN's lattice, with the valence edge raised as spin–orbit coupling raises r²SCAN's. The code is our DFT code, but for the channel's lattice and spin–orbit shift and the glass's ε∞, which are VASP's.", "check_against_measurements": {"summary": "This method failed its check, against internal photoemission from one group on 12 channels and photoemission from seven groups on silicon. Between channels, a change in the insulator's conduction edge over the channel's valence edge was 0.68 eV off (root mean square), where 0.5 was allowed and predicting no change gives 0.70. A change of insulator was 0.69 eV off for electrons, against 0.64, and 0.87 for holes, against 0.92. Without silica, both were about twice as far off as predicting no change. Against internal photoemission, the conduction edges of insulators other than silica lay 0.5 eV too low on silicon, on average, and 0.5 eV too high on germanium. Barriers for holes were 0.7 eV too high on average, and Al₂O₃'s and HfO₂'s on silicon 0.9 to 2.3 eV too high. Nine of the alloy channels weren't compared, SiGe among them. The channel's gap, which the barrier for electrons subtracts, is unchecked, as are the density, the permittivity and the bonds.", "properties": {}}, "caveats": ["The potential feels no long-range field, and it sets where the ions near the interface end up, and so the interface's dipole. Melting eight pairs again in r²SCAN moved their mean barriers by up to 0.7 eV, and the standard errors leave that out.", "A stack has a gap if r²SCAN gives it over 0.3 eV at its one k-point. The others are averaged in, and the mean is unsound if they are the majority.", "By our own rule, a cell is partly crystallised if its cations' strongest Bragg peak is over half a perfect crystal's. Glassy ones have 0.15 to 0.4 of it, and some lie between.", "The hybrid's gaps of these glasses can miss those of real films by about 2 eV either way. Silica's is 9.9 eV against a measured 8.9 (Afanas'ev and Stesmans, 2000)."], "against_photoemission": "This very pair wasn't compared. In the check's Al₂O₃ on GaSb, the insulator's conduction edge over the channel's valence edge is within 0.1 eV of one group's measured value, and the barrier for holes is 1.14 eV above what follows from that group's gap of the insulator. This design may miss by another amount.", "this_stack": {"electron_barrier_ev": 1.992, "hole_barrier_ev": 3.968, "r2scan_gap_at_one_k_point_ev": 1.096}, "mean_of_all_stacks": {"electron_barrier_ev": 2.357, "hole_barrier_ev": 3.603, "percent_with_a_gap": 100.0}, "partly_crystallised": false, "strongest_bragg_peak_of_the_cations": 0.149, "mean_atom_of_the_channel_faces": {"bonds_to_insulator_anions": 2.0, "bonds_to_insulator_cations": 0.062, "bonds_along_the_face": 0.0, "share_with_under_four_bonds": 0.0}, "largest_force_left_ev_angstrom": 0.039, "quench_ps": 14.4, "structure_from_learned_potential": {"lattice_angstrom": [[12.272, 0.0, 0.0], [0.0, 12.272, 0.0], [0.0, 0.0, 33.45]], "sites_fractional": [["Ga", 0.0267, 0.0211, 0.4549], ["Ga", 0.2151, 0.2158, 0.4555], ["Ga", 0.0648, 0.5499, 0.4651], ["Ga", 0.2599, 0.7447, 0.445], ["Ga", 0.4537, 0.9418, 0.4633], ["Ga", 0.7816, 0.2685, 0.4681], ["Ga", 0.5242, 0.5056, 0.4702], ["Ga", 0.712, 0.7071, 0.4579], ["Sb", 0.1249, 0.3807, 0.414], ["Sb", 0.3753, 0.1127, 0.4178], ["Sb", 0.1277, 0.8784, 0.4062], ["Sb", 0.3894, 0.605, 0.413], ["Sb", 0.6348, 0.3734, 0.4201], ["Sb", 0.8703, 0.1239, 0.4156], ["Sb", 0.6131, 0.8618, 0.4148], ["Sb", 0.8848, 0.6211, 0.4187], ["Ga", 0.9953, 0.2504, 0.3685], ["Ga", 0.255, 0.0043, 0.3651], ["Ga", 0.9945, 0.7482, 0.3673], ["Ga", 0.2509, 0.4972, 0.3667], ["Ga", 0.5028, 0.2505, 0.3713], ["Ga", 0.7447, 0.9963, 0.3692], ["Ga", 0.4967, 0.7436, 0.3661], ["Ga", 0.7539, 0.4992, 0.3701], ["Sb", 0.125, 0.125, 0.321], ["Sb", 0.375, 0.375, 0.321], ["Sb", 0.125, 0.625, 0.321], ["Sb", 0.375, 0.875, 0.321], ["Sb", 0.625, 0.125, 0.321], ["Sb", 0.875, 0.375, 0.321], ["Sb", 0.625, 0.625, 0.321], ["Sb", 0.875, 0.875, 0.321], ["Ga", 0.0, 0.0, 0.2752], ["Ga", 0.25, 0.25, 0.2752], ["Ga", 0.0, 0.5, 0.2752], ["Ga", 0.25, 0.75, 0.2752], ["Ga", 0.5, 0.0, 0.2752], ["Ga", 0.75, 0.25, 0.2752], ["Ga", 0.5, 0.5, 0.2752], ["Ga", 0.75, 0.75, 0.2752], ["Sb", 0.125, 0.375, 0.2293], ["Sb", 0.375, 0.125, 0.2293], ["Sb", 0.125, 0.875, 0.2293], ["Sb", 0.375, 0.625, 0.2293], ["Sb", 0.625, 0.375, 0.2293], ["Sb", 0.875, 0.125, 0.2293], ["Sb", 0.625, 0.875, 0.2293], ["Sb", 0.875, 0.625, 0.2293], ["Ga", 0.0, 0.25, 0.1834], ["Ga", 0.25, 0.0, 0.1834], ["Ga", 0.0, 0.75, 0.1834], ["Ga", 0.25, 0.5, 0.1834], ["Ga", 0.5, 0.25, 0.1834], ["Ga", 0.75, 0.0, 0.1834], ["Ga", 0.5, 0.75, 0.1834], ["Ga", 0.75, 0.5, 0.1834], ["Sb", 0.125, 0.125, 0.1376], ["Sb", 0.375, 0.375, 0.1376], ["Sb", 0.125, 0.625, 0.1376], ["Sb", 0.375, 0.875, 0.1376], ["Sb", 0.625, 0.125, 0.1376], ["Sb", 0.875, 0.375, 0.1376], ["Sb", 0.625, 0.625, 0.1376], ["Sb", 0.875, 0.875, 0.1376], ["Ga", 0.9988, 0.9996, 0.0895], ["Ga", 0.2495, 0.25, 0.0905], ["Ga", 0.995, 0.5072, 0.0925], ["Ga", 0.2573, 0.7426, 0.0916], ["Ga", 0.5, 0.9988, 0.0922], ["Ga", 0.7512, 0.2464, 0.0912], ["Ga", 0.5002, 0.5008, 0.0891], ["Ga", 0.752, 0.7495, 0.0884], ["Sb", 0.1166, 0.3808, 0.0489], ["Sb", 0.3714, 0.1132, 0.0447], ["Sb", 0.13, 0.863, 0.0467], ["Sb", 0.3771, 0.6259, 0.041], ["Sb", 0.6329, 0.3745, 0.0445], ["Sb", 0.8622, 0.1145, 0.043], ["Sb", 0.6219, 0.8795, 0.0439], ["Sb", 0.8838, 0.6266, 0.0396], ["Ga", 0.9743, 0.2675, 0.0071], ["Ga", 0.2808, 0.949, 0.0002], ["Ga", 0.0378, 0.7301, 0.9925], ["Ga", 0.2156, 0.5183, 0.001], ["Ga", 0.5285, 0.2156, 0.0067], ["Ga", 0.7179, 0.0116, 0.9906], ["Ga", 0.4932, 0.7719, 0.9942], ["Ga", 0.7828, 0.4719, 0.9967], ["O", 0.7634, 0.8549, 0.7209], ["O", 0.8911, 0.3333, 0.4974], ["O", 0.4738, 0.2599, 0.9579], ["O", 0.3857, 0.1029, 0.6935], ["O", 0.4195, 0.0318, 0.6031], ["Lu", 0.3144, 0.8941, 0.6103], ["O", 0.7423, 0.5243, 0.9471], ["O", 0.628, 0.1289, 0.9748], ["Al", 0.0488, 0.4018, 0.7842], ["O", 0.3017, 0.225, 0.6285], ["O", 0.0628, 0.1592, 0.5874], ["O", 0.7854, 0.7788, 0.5], ["O", 0.0144, 0.9124, 0.4963], ["O", 0.0489, 0.4827, 0.5161], ["O", 0.2281, 0.0845, 0.7796], ["O", 0.6095, 0.0859, 0.8936], ["Al", 0.6863, 0.6495, 0.9319], ["O", 0.8856, 0.4379, 0.659], ["Lu", 0.1692, 0.8456, 0.519], ["O", 0.6229, 0.7105, 0.687], ["O", 0.8046, 0.5291, 0.7941], ["Lu", 0.9044, 0.918, 0.7525], ["Al", 0.5877, 0.2034, 0.9275], ["O", 0.8045, 0.9428, 0.8743], ["Al", 0.4543, 0.8107, 0.7858], ["Lu", 0.4937, 0.6051, 0.6511], ["O", 0.7657, 0.6168, 0.5607], ["O", 0.9791, 0.6112, 0.8501], ["O", 0.6712, 0.0736, 0.5667], ["Al", 0.2157, 0.22, 0.8016], ["O", 0.1879, 0.8032, 0.906], ["O", 0.8793, 0.8371, 0.5623], ["Lu", 0.0483, 0.2825, 0.5224], ["Al", 0.57, 0.6975, 0.7345], ["O", 0.0384, 0.6042, 0.675], ["O", 0.3875, 0.0598, 0.8798], ["O", 0.1801, 0.5963, 0.8736], ["Al", 0.3416, 0.6126, 0.7252], ["O", 0.6195, 0.6167, 0.883], ["Al", 0.4863, 0.5753, 0.7965], ["O", 0.4481, 0.4399, 0.5161], ["Al", 0.0747, 0.5062, 0.8621], ["O", 0.4739, 0.5353, 0.7085], ["Al", 0.1804, 0.6526, 0.667], ["O", 0.7762, 0.4442, 0.8655], ["Al", 0.0107, 0.2788, 0.8573], ["O", 0.7972, 0.7214, 0.908], ["O", 0.4993, 0.2616, 0.8834], ["Lu", 0.9871, 0.7494, 0.6072], ["O", 0.199, 0.0115, 0.6448], ["Al", 0.6734, 0.9558, 0.8966], ["Al", 0.6851, 0.0662, 0.513], ["O", 0.682, 0.2073, 0.5043], ["O", 0.9883, 0.7351, 0.7485], ["O", 0.143, 0.4416, 0.8212], ["Lu", 0.808, 0.6143, 0.8543], ["O", 0.2252, 0.1813, 0.9181], ["O", 0.5823, 0.7095, 0.9577], ["Al", 0.1256, 0.1079, 0.9439], ["O", 0.8061, 0.0043, 0.5019], ["O", 0.701, 0.4109, 0.5657], ["Lu", 0.3413, 0.3179, 0.9235], ["O", 0.3316, 0.629, 0.5547], ["O", 0.3246, 0.8588, 0.4769], ["Al", 0.7564, 0.7538, 0.5515], ["O", 0.4226, 0.7536, 0.6232], ["Al", 0.772, 0.5198, 0.6724], ["O", 0.0377, 0.0325, 0.9128], ["O", 0.0644, 0.1935, 0.9756], ["O", 0.9664, 0.5702, 0.5934], ["O", 0.0973, 0.9062, 0.7187], ["Lu", 0.6218, 0.2552, 0.566], ["O", 0.1495, 0.7871, 0.6465], ["O", 0.5747, 0.033, 0.7326], ["O", 0.6188, 0.6142, 0.4837], ["O", 0.2771, 0.4574, 0.9558], ["O", 0.3868, 0.4605, 0.8879], ["Lu", 0.0453, 0.1249, 0.7454], ["O", 0.315, 0.6028, 0.6715], ["O", 0.6076, 0.5849, 0.7658], ["Al", 0.8136, 0.3977, 0.8176], ["O", 0.7109, 0.3421, 0.7874], ["O", 0.5344, 0.608, 0.5714], ["O", 0.9445, 0.3447, 0.8139], ["O", 0.9002, 0.2071, 0.8773], ["O", 0.0919, 0.1431, 0.4784], ["Al", 0.5232, 0.7285, 0.8754], ["O", 0.1495, 0.1728, 0.6957], ["Al", 0.9944, 0.2607, 0.6164], ["Al", 0.2376, 0.9545, 0.805], ["O", 0.9499, 0.275, 0.7237], ["Lu", 0.5355, 0.9541, 0.5641], ["Lu", 0.9473, 0.0371, 0.8574], ["O", 0.0802, 0.3623, 0.6412], ["O", 0.5548, 0.9969, 0.5029], ["O", 0.2834, 0.4223, 0.5641], ["O", 0.3877, 0.8701, 0.9713], ["Al", 0.5005, 0.1306, 0.8602], ["Lu", 0.2807, 0.6127, 0.9214], ["Lu", 0.5745, 0.4259, 0.8815], ["Lu", 0.11, 0.3401, 0.7051], ["O", 0.3356, 0.281, 0.7759], ["O", 0.925, 0.04, 0.7083], ["O", 0.4369, 0.4683, 0.6144], ["O", 0.1041, 0.7369, 0.56], ["Al", 0.8295, 0.1106, 0.6797], ["O", 0.8283, 0.7948, 0.6405], ["O", 0.7492, 0.9321, 0.9443], ["Lu", 0.3321, 0.4127, 0.828], ["O", 0.0227, 0.4881, 0.7438], ["Al", 0.9679, 0.6104, 0.7225], ["Lu", 0.4159, 0.3774, 0.7317], ["O", 0.9871, 0.0185, 0.7938], ["O", 0.8308, 0.6306, 0.7001], ["Al", 0.8634, 0.8503, 0.9145], ["O", 0.4269, 0.7201, 0.7445], ["Al", 0.7044, 0.4742, 0.7611], ["O", 0.4769, 0.7045, 0.8226], ["Al", 0.8419, 0.3183, 0.6932], ["Al", 0.6657, 0.9321, 0.7485], ["Al", 0.4123, 0.5102, 0.5637], ["O", 0.3597, 0.5285, 0.7729], ["O", 0.1609, 0.6683, 0.4804], ["O", 0.4028, 0.846, 0.5545], ["O", 0.3752, 0.9264, 0.7898], ["Al", 0.083, 0.8955, 0.9224], ["O", 0.8803, 0.3615, 0.9785], ["O", 0.7405, 0.4298, 0.7124], ["Lu", 0.7863, 0.9409, 0.6082], ["O", 0.1661, 0.8271, 0.7959], ["O", 0.0168, 0.3963, 0.8883], ["Lu", 0.6649, 0.1741, 0.7688], ["O", 0.2127, 0.9829, 0.8556], ["Lu", 0.2795, 0.4138, 0.6327], ["O", 0.7581, 0.0143, 0.7746], ["O", 0.5312, 0.1315, 0.809], ["O", 0.2961, 0.2476, 0.8473], ["O", 0.4394, 0.2387, 0.555], ["Al", 0.8793, 0.8888, 0.5112], ["Al", 0.3495, 0.3307, 0.5309], ["Al", 0.2648, 0.1342, 0.6687], ["O", 0.3957, 0.7304, 0.8988], ["Al", 0.1055, 0.0293, 0.6], ["O", 0.5746, 0.8602, 0.8811], ["O", 0.7424, 0.2064, 0.7047], ["Al", 0.6613, 0.5408, 0.5837], ["O", 0.1886, 0.9541, 0.5676], ["Lu", 0.1607, 0.5741, 0.5573], ["Lu", 0.575, 0.1384, 0.6801], ["O", 0.5094, 0.4548, 0.8223], ["O", 0.89, 0.2157, 0.6491], ["O", 0.5466, 0.2151, 0.6231], ["O", 0.5886, 0.8204, 0.7658], ["O", 0.5296, 0.244, 0.7307], ["O", 0.9807, 0.8281, 0.9533], ["O", 0.9882, 0.8534, 0.8793], ["Lu", 0.8747, 0.4678, 0.5479], ["Al", 0.4339, 0.7168, 0.5725], ["O", 0.9593, 0.3391, 0.5745], ["O", 0.6781, 0.3104, 0.919], ["O", 0.2049, 0.6849, 0.7236], ["O", 0.1983, 0.9787, 0.9531], ["O", 0.672, 0.5454, 0.6363], ["O", 0.148, 0.6362, 0.9724], ["Al", 0.7617, 0.7545, 0.6843], ["Al", 0.1247, 0.785, 0.7472], ["Lu", 0.1025, 0.7477, 0.8527], ["Al", 0.418, 0.1774, 0.6035], ["Lu", 0.8425, 0.3435, 0.9158], ["Al", 0.2516, 0.1212, 0.8711], ["O", 0.2374, 0.2829, 0.5047], ["O", 0.1076, 0.183, 0.8412], ["O", 0.1196, 0.2831, 0.7682], ["O", 0.2769, 0.3828, 0.6957], ["O", 0.163, 0.5519, 0.6217], ["Al", 0.0166, 0.4989, 0.636], ["O", 0.6638, 0.8409, 0.5762], ["Lu", 0.3407, 0.8978, 0.9075], ["O", 0.0062, 0.9442, 0.6256], ["Al", 0.101, 0.9146, 0.6668], ["Lu", 0.4139, 0.1077, 0.7588], ["O", 0.7271, 0.0366, 0.6551]]}, "structure_after_r2scan": {"lattice_angstrom": [[12.272, 0.0, 0.0], [0.0, 12.272, 0.0], [0.0, 0.0, 33.45]], "sites_fractional": [["Ga", 0.0306, 0.0259, 0.4557], ["Ga", 0.2174, 0.2215, 0.4555], ["Ga", 0.0691, 0.5513, 0.4648], ["Ga", 0.2601, 0.7458, 0.4467], ["Ga", 0.4562, 0.9467, 0.4616], ["Ga", 0.7828, 0.2733, 0.4678], ["Ga", 0.5291, 0.5119, 0.4698], ["Ga", 0.7181, 0.7109, 0.4574], ["Sb", 0.1261, 0.3828, 0.4136], ["Sb", 0.3745, 0.1155, 0.4177], ["Sb", 0.1287, 0.8797, 0.4075], ["Sb", 0.3899, 0.6081, 0.4138], ["Sb", 0.6367, 0.3763, 0.4202], ["Sb", 0.8719, 0.1255, 0.4166], ["Sb", 0.6141, 0.8621, 0.4145], ["Sb", 0.8873, 0.6213, 0.419], ["Ga", 0.9953, 0.2508, 0.3685], ["Ga", 0.2556, 0.0045, 0.3652], ["Ga", 0.9955, 0.7496, 0.3675], ["Ga", 0.2532, 0.4989, 0.3666], ["Ga", 0.5039, 0.2518, 0.3712], ["Ga", 0.7454, 0.9972, 0.3695], ["Ga", 0.4973, 0.7442, 0.3659], ["Ga", 0.7549, 0.5001, 0.3698], ["Sb", 0.125, 0.125, 0.321], ["Sb", 0.375, 0.375, 0.321], ["Sb", 0.125, 0.625, 0.321], ["Sb", 0.375, 0.875, 0.321], ["Sb", 0.625, 0.125, 0.321], ["Sb", 0.875, 0.375, 0.321], ["Sb", 0.625, 0.625, 0.321], ["Sb", 0.875, 0.875, 0.321], ["Ga", 0.0, 0.0, 0.2752], ["Ga", 0.25, 0.25, 0.2752], ["Ga", 0.0, 0.5, 0.2752], ["Ga", 0.25, 0.75, 0.2752], ["Ga", 0.5, 0.0, 0.2752], ["Ga", 0.75, 0.25, 0.2752], ["Ga", 0.5, 0.5, 0.2752], ["Ga", 0.75, 0.75, 0.2752], ["Sb", 0.125, 0.375, 0.2293], ["Sb", 0.375, 0.125, 0.2293], ["Sb", 0.125, 0.875, 0.2293], ["Sb", 0.375, 0.625, 0.2293], ["Sb", 0.625, 0.375, 0.2293], ["Sb", 0.875, 0.125, 0.2293], ["Sb", 0.625, 0.875, 0.2293], ["Sb", 0.875, 0.625, 0.2293], ["Ga", 0.0, 0.25, 0.1834], ["Ga", 0.25, 0.0, 0.1834], ["Ga", 0.0, 0.75, 0.1834], ["Ga", 0.25, 0.5, 0.1834], ["Ga", 0.5, 0.25, 0.1834], ["Ga", 0.75, 0.0, 0.1834], ["Ga", 0.5, 0.75, 0.1834], ["Ga", 0.75, 0.5, 0.1834], ["Sb", 0.125, 0.125, 0.1376], ["Sb", 0.375, 0.375, 0.1376], ["Sb", 0.125, 0.625, 0.1376], ["Sb", 0.375, 0.875, 0.1376], ["Sb", 0.625, 0.125, 0.1376], ["Sb", 0.875, 0.375, 0.1376], ["Sb", 0.625, 0.625, 0.1376], ["Sb", 0.875, 0.875, 0.1376], ["Ga", 0.9993, 0.0, 0.0894], ["Ga", 0.2483, 0.2511, 0.0909], ["Ga", 0.9906, 0.5089, 0.0907], ["Ga", 0.255, 0.7454, 0.0919], ["Ga", 0.497, 0.0021, 0.0923], ["Ga", 0.7521, 0.247, 0.0913], ["Ga", 0.4979, 0.5044, 0.0893], ["Ga", 0.7507, 0.7512, 0.0878], ["Sb", 0.116, 0.3801, 0.0476], ["Sb", 0.3683, 0.1178, 0.0445], ["Sb", 0.1278, 0.8646, 0.0469], ["Sb", 0.3762, 0.6332, 0.0408], ["Sb", 0.6296, 0.3759, 0.0462], ["Sb", 0.8669, 0.1195, 0.0417], ["Sb", 0.619, 0.884, 0.0442], ["Sb", 0.876, 0.6301, 0.0371], ["Ga", 0.9658, 0.2822, 0.0043], ["Ga", 0.2663, 0.9649, 0.9996], ["Ga", 0.0366, 0.7349, 0.992], ["Ga", 0.2159, 0.5232, 0.0028], ["Ga", 0.5273, 0.2196, 0.0079], ["Ga", 0.7188, 0.0159, 0.9922], ["Ga", 0.4823, 0.7898, 0.9935], ["Ga", 0.7608, 0.4787, 0.9945], ["O", 0.7764, 0.8681, 0.7192], ["O", 0.8904, 0.3413, 0.4973], ["O", 0.4838, 0.2711, 0.9587], ["O", 0.398, 0.1165, 0.6942], ["O", 0.4254, 0.038, 0.604], ["Lu", 0.318, 0.899, 0.6121], ["O", 0.6963, 0.5285, 0.9473], ["O", 0.6282, 0.1327, 0.9772], ["Al", 0.0673, 0.4233, 0.7845], ["O", 0.3096, 0.2342, 0.6293], ["O", 0.0673, 0.1666, 0.5913], ["O", 0.7926, 0.7836, 0.4995], ["O", 0.0216, 0.92, 0.4982], ["O", 0.0534, 0.4851, 0.5158], ["O", 0.2442, 0.0968, 0.7793], ["O", 0.6155, 0.0971, 0.8949], ["Al", 0.6761, 0.6649, 0.9325], ["O", 0.8973, 0.4525, 0.6591], ["Lu", 0.1822, 0.8607, 0.521], ["O", 0.631, 0.7206, 0.686], ["O", 0.8154, 0.5379, 0.797], ["Lu", 0.9201, 0.9272, 0.7493], ["Al", 0.5994, 0.2116, 0.9297], ["O", 0.7965, 0.9405, 0.8742], ["Al", 0.4676, 0.8212, 0.7837], ["Lu", 0.5019, 0.6171, 0.6495], ["O", 0.7717, 0.6224, 0.5609], ["O", 0.9851, 0.6192, 0.8522], ["O", 0.6699, 0.0772, 0.5666], ["Al", 0.2334, 0.2334, 0.8007], ["O", 0.1905, 0.8341, 0.9077], ["O", 0.8828, 0.843, 0.5626], ["Lu", 0.0509, 0.2949, 0.52], ["Al", 0.5714, 0.691, 0.7318], ["O", 0.0463, 0.6238, 0.6734], ["O", 0.3956, 0.0852, 0.8854], ["O", 0.176, 0.6114, 0.8812], ["Al", 0.3513, 0.6242, 0.7261], ["O", 0.6228, 0.6348, 0.8824], ["Al", 0.505, 0.5833, 0.8004], ["O", 0.455, 0.4444, 0.5162], ["Al", 0.0824, 0.5157, 0.8641], ["O", 0.4921, 0.5586, 0.7097], ["Al", 0.193, 0.6627, 0.6668], ["O", 0.7905, 0.449, 0.8687], ["Al", 0.0233, 0.2834, 0.8528], ["O", 0.7996, 0.7234, 0.9127], ["O", 0.5185, 0.2811, 0.8856], ["Lu", 0.994, 0.7617, 0.607], ["O", 0.2096, 0.0228, 0.6472], ["Al", 0.6694, 0.9635, 0.8979], ["Al", 0.6871, 0.0703, 0.5128], ["O", 0.6848, 0.2117, 0.5047], ["O", 0.9973, 0.745, 0.7496], ["O", 0.1585, 0.4638, 0.8224], ["Lu", 0.8169, 0.6222, 0.8566], ["O", 0.2182, 0.1962, 0.9186], ["O", 0.5726, 0.7324, 0.9563], ["Al", 0.1038, 0.1318, 0.9394], ["O", 0.8102, 0.0093, 0.5046], ["O", 0.7053, 0.4168, 0.5657], ["Lu", 0.3484, 0.3246, 0.9238], ["O", 0.3376, 0.6344, 0.5544], ["O", 0.3278, 0.864, 0.4762], ["Al", 0.7598, 0.7587, 0.5506], ["O", 0.4329, 0.7638, 0.6217], ["Al", 0.7812, 0.5305, 0.6724], ["O", 0.0351, 0.0442, 0.9063], ["O", 0.0044, 0.2247, 0.9552], ["O", 0.9792, 0.5801, 0.5915], ["O", 0.1063, 0.9112, 0.7199], ["Lu", 0.6241, 0.2619, 0.5651], ["O", 0.1741, 0.7999, 0.6477], ["O", 0.5868, 0.042, 0.7334], ["O", 0.6235, 0.6201, 0.4838], ["O", 0.2821, 0.4557, 0.9601], ["O", 0.3741, 0.4728, 0.8903], ["Lu", 0.0535, 0.1443, 0.7463], ["O", 0.327, 0.6126, 0.6724], ["O", 0.6204, 0.5897, 0.7675], ["Al", 0.8281, 0.4058, 0.8198], ["O", 0.7269, 0.3501, 0.7886], ["O", 0.5403, 0.6162, 0.571], ["O", 0.9614, 0.361, 0.8123], ["O", 0.908, 0.2094, 0.8683], ["O", 0.0948, 0.1494, 0.4788], ["Al", 0.5222, 0.74, 0.8743], ["O", 0.1624, 0.1876, 0.6977], ["Al", 0.0015, 0.2735, 0.6168], ["Al", 0.2509, 0.9656, 0.8045], ["O", 0.9634, 0.2895, 0.724], ["Lu", 0.5335, 0.9589, 0.5625], ["Lu", 0.936, 0.0354, 0.8534], ["O", 0.0891, 0.3751, 0.641], ["O", 0.5568, 0.0025, 0.5017], ["O", 0.2894, 0.4292, 0.564], ["O", 0.3758, 0.8892, 0.9702], ["Al", 0.5081, 0.15, 0.8618], ["Lu", 0.2954, 0.6066, 0.9229], ["Lu", 0.6115, 0.436, 0.8893], ["Lu", 0.1235, 0.3559, 0.7052], ["O", 0.3539, 0.2926, 0.7762], ["O", 0.939, 0.0555, 0.7075], ["O", 0.4451, 0.4766, 0.6141], ["O", 0.1174, 0.7507, 0.5619], ["Al", 0.8402, 0.1219, 0.679], ["O", 0.8308, 0.8038, 0.639], ["O", 0.748, 0.9392, 0.9449], ["Lu", 0.3505, 0.4238, 0.8297], ["O", 0.0379, 0.5039, 0.7427], ["Al", 0.9777, 0.624, 0.7214], ["Lu", 0.4314, 0.3898, 0.732], ["O", 0.9957, 0.0288, 0.7926], ["O", 0.8393, 0.6422, 0.7001], ["Al", 0.8622, 0.855, 0.9156], ["O", 0.4326, 0.7343, 0.7433], ["Al", 0.7201, 0.4823, 0.7624], ["O", 0.4864, 0.717, 0.8218], ["Al", 0.8538, 0.3294, 0.6937], ["Al", 0.677, 0.9378, 0.7484], ["Al", 0.4191, 0.5165, 0.5631], ["O", 0.3808, 0.5362, 0.7742], ["O", 0.1652, 0.6655, 0.4827], ["O", 0.3967, 0.853, 0.5538], ["O", 0.3888, 0.9375, 0.7892], ["Al", 0.0805, 0.9146, 0.9249], ["O", 0.8734, 0.3849, 0.9797], ["O", 0.7539, 0.4403, 0.7131], ["Lu", 0.7822, 0.9482, 0.6061], ["O", 0.1767, 0.8379, 0.7975], ["O", 0.0285, 0.3965, 0.8868], ["Lu", 0.6776, 0.1812, 0.7699], ["O", 0.2347, 0.9962, 0.8551], ["Lu", 0.288, 0.4221, 0.632], ["O", 0.769, 0.0202, 0.7756], ["O", 0.541, 0.1445, 0.8106], ["O", 0.3125, 0.2595, 0.8484], ["O", 0.4422, 0.2439, 0.5553], ["Al", 0.8856, 0.8939, 0.5115], ["Al", 0.3537, 0.3371, 0.5305], ["Al", 0.2751, 0.1455, 0.6701], ["O", 0.3934, 0.7365, 0.8968], ["Al", 0.1137, 0.0391, 0.6027], ["O", 0.5601, 0.8766, 0.8834], ["O", 0.7548, 0.2154, 0.706], ["Al", 0.6667, 0.5469, 0.5835], ["O", 0.1965, 0.9679, 0.5694], ["Lu", 0.1646, 0.5849, 0.556], ["Lu", 0.5857, 0.1495, 0.6807], ["O", 0.5252, 0.4712, 0.8305], ["O", 0.8964, 0.2318, 0.6498], ["O", 0.5526, 0.2222, 0.6232], ["O", 0.6016, 0.8233, 0.764], ["O", 0.5443, 0.2554, 0.7315], ["O", 0.979, 0.8397, 0.9542], ["O", 0.984, 0.8587, 0.8798], ["Lu", 0.8796, 0.4744, 0.5473], ["Al", 0.4376, 0.7247, 0.5711], ["O", 0.9654, 0.3461, 0.5738], ["O", 0.7041, 0.3065, 0.9227], ["O", 0.2132, 0.69, 0.7252], ["O", 0.1631, 0.0083, 0.961], ["O", 0.6798, 0.5512, 0.6362], ["O", 0.147, 0.6388, 0.9745], ["Al", 0.7683, 0.7647, 0.6838], ["Al", 0.1353, 0.7915, 0.7492], ["Lu", 0.1106, 0.7613, 0.8566], ["Al", 0.4239, 0.1831, 0.604], ["Lu", 0.8741, 0.3247, 0.9182], ["Al", 0.2575, 0.1359, 0.8717], ["O", 0.2412, 0.2908, 0.5042], ["O", 0.1275, 0.1952, 0.839], ["O", 0.1374, 0.3034, 0.7687], ["O", 0.2925, 0.3956, 0.6958], ["O", 0.174, 0.5628, 0.6222], ["Al", 0.0266, 0.5128, 0.6355], ["O", 0.6634, 0.8448, 0.5742], ["Lu", 0.3535, 0.909, 0.9042], ["O", 0.0205, 0.9463, 0.6275], ["Al", 0.1157, 0.922, 0.6683], ["Lu", 0.4263, 0.1174, 0.7594], ["O", 0.7376, 0.0488, 0.6541]]}, "definitions": "The barrier for holes is the channel's valence edge less the insulator's, and that for electrons is the insulator's conduction edge less the channel's. By our own rule, the glass's valence edge passes over one filled level for every 20 anions, which in oxides usually puts it 0.2 to 0.7 eV under the highest, and with nitrogen can put it further. Its conduction edge passes over up to as many empty levels that are spread over fewer than ten atoms.", "run_times": ["r²SCAN and HSE06 on the channel's crystal in our DFT code (8 atoms): 64 s on 16 vCPUs (AMD EPYC).", "melt, quench and vibrations of the glass with PET-MAD, 6 runs (115 atoms): 1,601 to 2,385 s each on 4 vCPUs (AMD EPYC, Intel Xeon).", "r²SCAN relaxation of the glass in our DFT code, 6 runs (115 atoms): 140 to 464 s each on 16 vCPUs (AMD EPYC, Intel Xeon).", "levels of the glass in our DFT code, once with HSE06 and twice with dielectric-dependent PBE0, 6 runs (115 atoms): 364 to 655 s each on 16 vCPUs (AMD EPYC, Intel Xeon).", "melt and quench of the insulator on the channel with PET-MAD, 10 runs (270 atoms): 720 to 1,387 s each on 16 vCPUs (AMD EPYC, Intel Xeon).", "r²SCAN relaxation of the stack in our DFT code, 10 runs (270 atoms): 341 to 865 s each on 16 vCPUs (AMD EPYC, Intel Xeon)."]}